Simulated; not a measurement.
{"formula": "C4H10Hg2O6P2", "space_group": "P2_1/c", "property": "dielectric response", "method": {"name": "r²SCAN perturbation theory for the field, and r²SCAN+rVV10 finite displacements for the vibrations, at 0 K", "program": "dft"}, "notes": ["Any group that turns in the real crystal, and would add to the static permittivity, is held here in one orientation.", "The indices and the reflectance, at normal incidence, hold well below the gap and above the vibrations, and the polarisability is by Clausius and Mossotti's relation. A single permittivity is a mean over directions, and the single index and the reflectance follow from the mean electronic permittivity. The principal indices are listed lowest first, and the birefringence is their spread.", "Tensors have x along a and y in the plane of a and b, and a Born tensor is that of the atom at its site's listed position, with a row for each direction of the field. An element's sites are numbered in the structure's order.", "The listed frequencies are harmonic, at Γ and transverse, with each degenerate set given once. Stability away from Γ wasn't calculated.", "The values leave out spin–orbit coupling.", "The remaining notes are on the crystal's structure and ground state.", "The gap in r²SCAN+rVV10 is typically 20 to 30% too narrow, by our tests."], "caution": "Some of these results are doubtful; see the notes after them.", "structure": {"cell": {"a": 9.354, "b": 7.751, "c": 6.833, "beta": 96.17}, "sites": [["Hg", "4e", 0.0552, 0.1429, 0.0522], ["H", "4e", 0.2108, 0.6501, 0.8139], ["H", "4e", 0.3566, 0.5902, 0.5199], ["H", "4e", 0.3764, 0.1304, 0.9755], ["H", "4e", 0.4664, 0.6532, 0.1996], ["H", "4e", 0.473, 0.0695, 0.6568], ["C", "4e", 0.4148, 0.5304, 0.2292], ["C", "4e", 0.4231, 0.0036, 0.9504], ["P", "4e", 0.2324, 0.5352, 0.115], ["O", "4e", 0.1565, 0.6936, 0.1822], ["O", "4e", 0.1653, 0.1349, 0.6691], ["O", "4e", 0.2404, 0.5394, 0.8857]], "relaxed_in": "r²SCAN+rVV10", "starting_structure": "a measured one from the Crystallography Open Database"}, "values": {"static_permittivity": 6.07, "electronic_permittivity": 3.14, "ionic_permittivity": 2.93, "refractive_index": 1.77, "principal_refractive_indices": [1.687, 1.766, 1.862], "birefringence": 0.175, "reflectance_below_the_gap": 0.078, "electronic_polarisability_Å3_per_formula_unit": 24.5, "static_permittivity_tensor": [[4.62, 0, -0.18], [0, 7.04, 0], [-0.18, 0, 6.56]], "electronic_permittivity_tensor": [[2.95, 0, 0.13], [0, 3.47, 0], [0.13, 0, 3.01]], "born_charges_e": [{"site": "Hg", "mean": 1.65, "tensor": [[1.28, 0.36, 0.12], [0.3, 2.18, 0.19], [0.12, 0.31, 1.49]]}, {"site": "H1", "mean": 0.88, "tensor": [[0.36, -0.09, 0.08], [-0.27, 1.32, -0.68], [0.21, -0.81, 0.95]]}, {"site": "H2", "mean": -0.02, "tensor": [[-0.03, 0.13, 0.05], [0.08, -0.02, -0.05], [0.03, -0.07, -0.01]]}, {"site": "H3", "mean": -0.02, "tensor": [[0.04, 0.13, 0], [0.08, -0.12, -0.06], [0, -0.06, 0.01]]}, {"site": "H4", "mean": -0.01, "tensor": [[-0.02, -0.09, -0.03], [-0.19, -0.05, -0.02], [0.03, 0.08, 0.03]]}, {"site": "H5", "mean": 0.0, "tensor": [[0.01, -0.1, -0.01], [-0.12, -0.03, 0.04], [0.05, 0.09, 0.02]]}, {"site": "C1", "mean": -0.38, "tensor": [[-0.53, 0.01, -0.18], [0.02, -0.27, 0.07], [-0.22, 0, -0.35]]}, {"site": "C2", "mean": 0.13, "tensor": [[0.03, 0.02, 0.08], [0, 0.17, -0.02], [-0.11, 0, 0.18]]}, {"site": "P", "mean": 3.4, "tensor": [[3.06, 0.31, -0.31], [0.16, 4.05, -0.7], [-0.08, 0.32, 3.1]]}, {"site": "O1", "mean": -1.93, "tensor": [[-1.59, 0.45, 0.12], [0.54, -2.57, -0.07], [0.2, -0.51, -1.62]]}, {"site": "O2", "mean": -2.03, "tensor": [[-1.6, 1.23, 0.14], [1.18, -3.27, 0.18], [-0.11, 0.46, -1.21]]}, {"site": "O3", "mean": -1.67, "tensor": [[-1.02, -0.05, -0.05], [0.11, -1.38, 0.69], [-0.13, 0.4, -2.59]]}], "infrared_active_frequencies_cm-1": [39, 46, 47, 64, 67, 77, 89, 93, 99, 107, 109, 139, 149, 168, 190, 217, 219, 254, 276, 328, 334, 370, 372, 429, 451, 464, 478, 535, 538, 724, 728, 773, 777, 843, 844, 905, 908, 924, 930, 1017, 1018, 1024, 1047, 1070, 1079, 1108, 1110, 1184, 1194, 1198, 1206, 1307, 1317, 1332, 1339, 1418, 1432, 1491, 1497, 2778, 2835, 2999, 3000, 3017, 3018, 3041, 3042, 3071, 3071], "permittivity_that_each_adds": [0.01, 0.01, 0.11, 0.26, 0.41, 0.06, 0.0, 0.07, 0.36, 0.05, 0.05, 0.01, 0.04, 0.08, 0.23, 0.32, 0.0, 0.04, 0.03, 0.02, 0.01, 0.07, 0.02, 0.02, 0.0, 0.04, 0.0, 0.1, 0.0, 0.0, 0.0, 0.0, 0.01, 0.0, 0.0, 0.0, 0.01, 0.0, 0.08, 0.02, 0.0, 0.08, 0.08, 0.01, 0.0, 0.08, 0.01, 0.01, 0.0, 0.0, 0.02, 0.0, 0.0, 0.0, 0.0, 0.0, 0.0, 0.0, 0.0, 0.03, 0.04, 0.0, 0.0, 0.0, 0.0, 0.0, 0.0, 0.0, 0.0], "other_optical_frequencies_cm-1": [45, 50, 53, 58, 84, 87, 103, 112, 129, 129, 155, 160, 162, 177, 185, 187, 220, 228, 255, 268, 338, 339, 379, 386, 430, 454, 494, 505, 526, 527, 743, 743, 799, 806, 904, 906, 921, 931, 992, 993, 1035, 1035, 1052, 1061, 1068, 1070, 1107, 1109, 1190, 1203, 1240, 1248, 1252, 1254, 1329, 1331, 1375, 1379, 1433, 1442, 1474, 1476, 2778, 2852, 2988, 2989, 3015, 3016, 3020, 3020, 3069, 3070], "highest_polar_longitudinal_frequency_cm-1": 3072}, "ground_state": {"method": "r²SCAN+rVV10", "program": "dft", "energy_above_hull_meV_per_atom": 65, "magnetic_order": "none"}, "notes_on_the_results": {"notes": ["Of the 2.93 that the ions add to the mean permittivity, 0.41 comes from the vibration at 67 cm⁻¹ (kinetic energy 33% Hg, 26% C, 21% O and 15% P), 0.36 from that at 99 cm⁻¹ (55% O, 23% Hg and 12% P) and 0.32 from that at 217 cm⁻¹ (48% O, 27% C and 14% H). The lowest vibration that adds 0.1 or more is at 47 cm⁻¹ (85% Hg), and adds 0.11. The polar vibrations' mean frequency, weighted by what each adds and taken over inverse squares, is 100 cm⁻¹.", "The lowest optical vibration's kinetic energy is 70% Hg, 14% O and 11% C, and the highest one's 91% H.", "A proton lies in a short hydrogen bond, which harmonic vibrations describe poorly.", "The structure's symmetry forbids piezoelectricity."], "on_the_method": {"known_error": "In our tests against measurements, in r²SCAN, electronic permittivities of main-group and closed-shell compounds were typically 4% too high (65 crystals), and static ones under 20 were 4% off (85, mostly measured at room temperature), but no tested crystal was molecular or hydrogen-bonded."}}, "run_times": {"this_property": ["r²SCAN+rVV10 finite-difference Γ-point phonons with their ground state (48 atoms, 24 k-points): 10 min on 16 vCPUs (Intel Xeon).", "r²SCAN DFPT permittivity and Born charges with their ground state (48 atoms, 24 k-points, further k-points of its own for the field's response): 34 s on 16 vCPUs (Intel Xeon).", "Together these used 2.8 vCPU-hours."]}}